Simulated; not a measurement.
{"material": "PdGa₅ on CdSe(10-10)", "family": "metallic compounds on III–V and II–VI semiconductors", "design": {"semiconductor": "CdSe", "face": "(10-10)", "contact": "PdGa5"}, "name": "PdGa₅ on CdSe(10-10)", "semiconductor": "CdSe", "semiconductor_face": "(10-10)", "contact": "PdGa5", "contact_structure": "relaxed from COD 1522867", "contact_space_group": "I4/mcm", "spin": "none, so any magnetic order is left out", "terminating_element": null, "segregated_element": null, "method": "Periodic cells of alternating semiconductor and contact, each with two interfaces and its own orientation of the contact, which takes the strain. The learned potential PET-MAD chose each cell's endings and arrangement. Our DFT code then relaxed all but the semiconductor's middle in r²SCAN (PAW, 480 eV). A barrier joins r²SCAN's Fermi level to the bulk's HSE06 band edges through the electrostatic potential in that middle, with spin–orbit coupling in the valence edge. It and the interface energy are means of the cell's two interfaces. The interface energy is against the bulk semiconductor and the strained contact, whose strain energy is the learned potential's, at the chemical potentials given, which are in the middle of any range that is left free, and against the pure element for any added atoms. That with no reservoir has each cell at the potentials that favour it least, of those that the two crystals allow. A relaxation has settled once its forces are under 0.12 eV/Å and the next step promises under 0.03 eV, or once they are under 0.35 eV/Å and two steps have gained under 0.03 eV.", "check_against_measurements": {"summary": "This method failed its comparison with measurements on such contacts. Against 47 published barriers of cleanly laid contacts on III–V crystals, nearly all pure metals and two on an antimony-covered face, it was 0.30 eV off (root mean square), and 0.19 eV too low on average. The difference between two contacts on one crystal was 0.22 eV off, which is worse than the 0.17 eV of predicting none, though the difference between two semiconductors under one metal did beat that. These compounds, the ordered alloys and interface energies are unchecked. So these values are this method's, and aren't known to be a real contact's.", "properties": {}}, "notes": ["with one cell, the barrier is that of the arrangement found, and another search could give a different one", "every interface is clean and at 0 K; the search lets the outer 3 to 4 Å of each crystal mix, which for a reactive metal can take up most or all of the contact, as that may be only 11 Å thick", "the search is short and can miss the lowest arrangement, and the barriers have no image lowering or band bending", "the k-mesh is shifted to leave out the zone's centre, so states at a band's very edge aren't sampled; a negative barrier means that the Fermi level lies in the band, and its size is rough", "VASP supplied the band edges' small steps from the k-mesh to the true extrema, and the spin–orbit shift", "the comparison with measurements above has no II–VI crystal; in a separate one, electron barriers on ZnS, ZnTe and CdTe were nearly 0.4 eV too low"], "caution": "Some of these results are doubtful; see the notes after them.", "electron_barrier_eV": -0.08, "hole_barrier_eV": 1.5, "hse06_band_gap_eV": 1.41, "interface_energy_J_per_m2": 0.36, "interface_energy_with_no_reservoir_J_per_m2": 0.89, "values_are": "means over the cells", "cells_without_a_result": 0, "barrier_standard_error_eV": 0.14, "barrier_standard_error_is": "from the 0.14 eV by which such a contact's cells usually scatter", "chemical_potentials_against_the_elements_eV": {"Cd": -0.76, "Se": -0.76, "Pd": -0.66, "Ga": -0.13}, "cells": [{"contact_face": "(112)", "contact_strains_percent": [5.4, -4.5], "area_angstrom2": 61.6, "formula": "Cd23Ga37Pd10Se26", "electron_barrier_eV": -0.08, "hole_barrier_eV": 1.5, "interface_energy_J_per_m2": 0.36, "rough_electron_barriers_at_the_semiconductors_upper_and_lower_faces_from_the_field_in_its_middle_eV": [0.01, -0.18], "k_mesh": [4, 4, 1], "largest_force_eV_per_angstrom": 0.06, "relaxation_settled": true, "thickest_mixed_layer_angstrom": 0.0, "contact_atoms": 47, "contact_atoms_over_3.6_angstrom_from_the_semiconductors": 31, "structure_from_the_learned_potential": {"lattice_angstrom": [[0.0, 7.089, 0.0], [-8.692, 0.0, 0.0], [-3.474, 0.691, 36.554]], "species": ["Ga", "Ga", "Pd", "Pd", "Ga", "Ga", "Ga", "Ga", "Ga", "Ga", "Ga", "Se", "Se", "Se", "Se", "Cd", "Cd", "Cd", "Se", "Cd", "Se", "Cd", "Se", "Cd", "Se", "Cd", "Se", "Cd", "Se", "Cd", "Se", "Cd", "Se", "Cd", "Se", "Cd", "Se", "Cd", "Se", "Cd", "Se", "Cd", "Se", "Cd", "Se", "Cd", "Se", "Cd", "Se", "Cd", "Cd", "Se", "Se", "Cd", "Se", "Cd", "Se", "Se", "Cd", "Se", "Ga", "Ga", "Pd", "Ga", "Pd", "Pd", "Pd", "Ga", "Ga", "Ga", "Ga", "Ga", "Ga", "Ga", "Ga", "Pd", "Pd", "Ga", "Ga", "Ga", "Ga", "Ga", "Ga", "Ga", "Ga", "Ga", "Ga", "Pd", "Pd", "Ga", "Ga", "Ga", "Ga", "Ga", "Ga", "Ga"], "cartesian_positions_angstrom": [[-7.381, 2.178, -13.652], [-1.365, 2.171, -13.654], [-6.504, 4.601, -12.929], [-2.2, 4.607, -12.954], [-4.344, 3.239, -12.781], [-4.347, 5.874, -12.372], [-7.479, 6.862, -11.987], [-1.231, 6.874, -12.01], [-4.35, 1.093, -11.532], [-1.294, 3.762, -10.79], [-7.407, 3.758, -10.771], [-2.206, 1.291, -10.274], [-6.489, 1.285, -10.267], [-2.154, 4.418, -8.34], [-6.544, 4.415, -8.33], [-6.533, 7.016, -7.956], [-2.164, 7.018, -7.962], [-8.699, 3.641, -6.92], [-8.697, 0.945, -6.851], [-4.344, 3.605, -6.943], [-4.348, 0.92, -6.858], [-4.346, 7.088, -4.391], [-4.346, 4.424, -4.391], [-8.692, 7.088, -4.391], [-8.692, 4.424, -4.391], [-6.519, 3.544, -3.136], [-6.519, 0.879, -3.136], [-2.173, 3.544, -3.136], [-2.173, 0.879, -3.136], [-2.173, 7.088, -0.627], [-2.173, 4.424, -0.627], [-6.519, 7.088, -0.627], [-6.519, 4.424, -0.627], [-4.346, 3.544, 0.627], [-4.346, 0.879, 0.627], [-8.692, 3.544, 0.627], [-8.692, 0.879, 0.627], [-8.692, 7.088, 3.136], [-8.692, 4.424, 3.136], [-4.346, 7.088, 3.136], [-4.346, 4.424, 3.136], [-2.173, 3.544, 4.391], [-2.173, 0.879, 4.391], [-6.519, 3.544, 4.391], [-6.519, 0.879, 4.391], [-6.547, 7.061, 6.87], [-6.514, 4.401, 6.936], [-2.154, 7.084, 6.886], [-2.149, 4.422, 6.896], [-0.007, 3.495, 8.145], [-4.31, 3.5, 8.12], [-4.365, 0.856, 8.087], [-8.69, 0.853, 8.182], [-4.528, 7.054, 10.563], [-4.065, 4.458, 10.613], [-0.133, 0.059, 10.715], [-0.023, 4.479, 10.701], [-2.353, 1.22, 11.592], [-6.381, 4.097, 11.835], [-6.559, 1.072, 11.88], [-3.414, 3.725, 13.078], [-0.786, 4.445, 13.204], [-7.706, 6.27, 13.371], [-3.587, 0.51, 13.767], [-1.576, 2.116, 13.933], [-4.932, 5.42, 14.123], [-5.519, 2.409, 13.974], [-7.042, 4.42, 14.877], [-0.983, 6.852, 14.907], [-6.091, 0.304, 15.191], [-8.078, 2.091, 15.185], [-3.327, 5.472, 15.943], [-1.95, 3.067, 16.221], [-4.572, 3.07, 16.13], [-7.904, 0.158, 17.162], [-5.674, 5.799, 17.157], [-1.302, 5.802, 17.271], [-7.914, 4.222, 17.228], [-4.759, 1.032, 17.954], [-2.129, 1.086, 17.973], [-3.534, 5.589, 18.782], [-1.39, 3.826, 18.783], [-5.6, 3.686, 18.541], [-7.843, 2.103, 18.898], [-6.507, 6.553, 19.548], [-0.421, 6.574, 19.619], [-3.518, 3.425, 20.463], [-1.328, 1.951, 20.386], [-5.645, 1.956, 20.336], [-3.486, 0.493, 20.48], [-0.426, 4.438, 21.316], [-6.48, 4.442, 21.238], [-7.82, 1.957, 21.809], [-5.827, 7.335, 22.169], [-1.143, 7.327, 22.194], [-3.477, 5.484, 22.231]]}, "structure_relaxed_in_r2scan": {"lattice_angstrom": [[0.0, 7.089, 0.0], [-8.692, 0.0, 0.0], [-3.449, 0.714, 36.664]], "species": ["Ga", "Ga", "Pd", "Pd", "Ga", "Ga", "Ga", "Ga", "Ga", "Ga", "Ga", "Se", "Se", "Se", "Se", "Cd", "Cd", "Cd", "Se", "Cd", "Se", "Cd", "Se", "Cd", "Se", "Cd", "Se", "Cd", "Se", "Cd", "Se", "Cd", "Se", "Cd", "Se", "Cd", "Se", "Cd", "Se", "Cd", "Se", "Cd", "Se", "Cd", "Se", "Cd", "Se", "Cd", "Se", "Cd", "Cd", "Se", "Se", "Cd", "Se", "Cd", "Se", "Se", "Cd", "Se", "Ga", "Ga", "Pd", "Ga", "Pd", "Pd", "Pd", "Ga", "Ga", "Ga", "Ga", "Ga", "Ga", "Ga", "Ga", "Pd", "Pd", "Ga", "Ga", "Ga", "Ga", "Ga", "Ga", "Ga", "Ga", "Ga", "Ga", "Pd", "Pd", "Ga", "Ga", "Ga", "Ga", "Ga", "Ga", "Ga"], "cartesian_positions_angstrom": [[-7.348, 2.14, -13.59], [-1.402, 2.15, -13.638], [-6.5, 4.643, -12.93], [-2.168, 4.636, -12.967], [-4.332, 3.248, -12.819], [-4.32, 5.901, -12.433], [-7.488, 6.907, -12.024], [-1.251, 6.976, -12.11], [-4.362, 1.12, -11.547], [-1.297, 3.785, -10.763], [-7.409, 3.796, -10.744], [-2.219, 1.302, -10.284], [-6.492, 1.28, -10.265], [-2.163, 4.428, -8.318], [-6.544, 4.42, -8.301], [-6.53, 7.023, -7.954], [-2.162, 7.029, -7.977], [-8.705, 3.636, -6.934], [-8.696, 0.947, -6.838], [-4.347, 3.598, -6.961], [-4.343, 0.92, -6.841], [-4.346, 7.088, -4.391], [-4.346, 4.424, -4.391], [-8.692, 7.088, -4.391], [-8.692, 4.424, -4.391], [-6.519, 3.544, -3.136], [-6.519, 0.879, -3.136], [-2.173, 3.544, -3.136], [-2.173, 0.879, -3.136], [-2.173, 7.088, -0.627], [-2.173, 4.424, -0.627], [-6.519, 7.088, -0.627], [-6.519, 4.424, -0.627], [-4.346, 3.544, 0.627], [-4.346, 0.879, 0.627], [-8.692, 3.544, 0.627], [-8.692, 0.879, 0.627], [-8.692, 7.088, 3.136], [-8.692, 4.424, 3.136], [-4.346, 7.088, 3.136], [-4.346, 4.424, 3.136], [-2.173, 3.544, 4.391], [-2.173, 0.879, 4.391], [-6.519, 3.544, 4.391], [-6.519, 0.879, 4.391], [-6.572, 7.042, 6.87], [-6.538, 4.382, 6.93], [-2.171, 7.069, 6.89], [-2.157, 4.406, 6.892], [-0.025, 3.468, 8.166], [-4.328, 3.489, 8.115], [-4.387, 0.846, 8.055], [-8.708, 0.828, 8.162], [-4.539, 7.065, 10.547], [-4.127, 4.453, 10.595], [-0.18, -0.019, 10.707], [-0.098, 4.419, 10.705], [-2.37, 1.15, 11.574], [-6.435, 4.14, 11.871], [-6.622, 1.061, 11.798], [-3.467, 3.801, 13.055], [-0.839, 4.523, 13.236], [-7.706, 6.282, 13.451], [-3.582, 0.438, 13.782], [-1.67, 2.196, 13.932], [-5.013, 5.346, 14.248], [-5.509, 2.386, 13.907], [-7.199, 4.257, 14.844], [-1.102, 6.863, 14.922], [-5.928, 0.332, 15.311], [-8.002, 1.761, 14.542], [-3.312, 5.49, 16.003], [-1.924, 3.101, 16.225], [-4.563, 3.107, 16.049], [-7.889, 0.213, 17.113], [-5.574, 5.877, 17.281], [-1.266, 5.822, 17.31], [-7.814, 4.351, 17.241], [-4.599, 1.108, 17.903], [-2.009, 1.164, 17.94], [-3.451, 5.534, 18.922], [-1.25, 3.826, 18.796], [-5.544, 3.72, 18.569], [-7.781, 2.131, 18.841], [-6.548, 6.562, 19.573], [-0.404, 6.557, 19.69], [-3.441, 3.423, 20.621], [-1.265, 1.969, 20.413], [-5.574, 1.957, 20.311], [-3.42, 0.482, 20.453], [-0.419, 4.47, 21.389], [-6.433, 4.448, 21.291], [-7.746, 1.973, 21.81], [-5.777, 7.285, 22.121], [-1.144, 7.338, 22.217], [-3.436, 5.454, 22.325]]}}], "notes_on_the_results": {"notes": ["in cell 1 the two interfaces together are rich in the semiconductor's anions, as the search could choose among a face's endings and add atoms; a real contact with fewer to draw on could have another barrier", "at electron barriers under 0.16 eV the Fermi level is inside r²SCAN's own conduction band, whose electrons may hold the barrier up", "the search could add or remove atoms at the chemical potentials given, as if from a reservoir, and the interface energy includes what that gained; had the two crystals been their only source, with pure elements left over, the same cells would give 0.89 J/m², or less if those elements reacted in turn", "the calculated gap is 0.2 to 0.4 eV narrower than the measured one"]}, "run_times": ["structure search with the learned potential PET-MAD (96 atoms): 546 s on 16 vCPUs (AMD EPYC).", "r²SCAN relaxation in our DFT code (96 atoms): 280 s on 16 vCPUs (AMD EPYC).", "r²SCAN single point in our DFT code (96 atoms): 464 s on 16 vCPUs (AMD EPYC)."]}